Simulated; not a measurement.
{"formula": "MnIr3", "space_group": "Pm-3m", "property": "phonon spectrum", "method": {"name": "harmonic phonons by finite displacements in r²SCAN", "program": "The DFT code for the forces and phonopy 4.13 for the interpolation, with our own scripts for the force constants and sums", "known_error": "In our tests on crystals that r²SCAN makes magnetic metals, the highest optical frequency at Γ, without any longitudinal shift, was typically 4% from the measured one and at worst 19% (12 crystals), but it gave a stable ferromagnet (hcp Co) a large imaginary mode in two programs."}, "notes": ["The force constants are from frozen waves at 6 distinct wavevectors, on a superlattice that is at least 7 Å across.", "Its magnetic state has less symmetry than its space group, as has any distortion that comes with it, which can split modes, and where it makes two kinds of one named point, the softer is listed.", "The electrons are smeared by 0.15 eV, which weakens any anomaly that comes from the Fermi surface.", "On a superlattice under 10 Å across the displacements may be off by 5% or more, since it has few of the long waves on which they rest.", "The sums over the modes are given whether or not the crystal survives to each temperature, and leave out anharmonicity, thermal expansion, the electrons' part and the spins' part.", "The k-points can move a metal's low modes far: in our tests a denser mesh raised one by half in one metal, and made a large imaginary one real in another.", "An instability that the Fermi surface causes between the calculated wavevectors could be missed, as could a weak one to a uniform strain.", "The Debye temperature is that of a Debye spectrum with the same mean frequency, and can lie far from the usual one, which rests on the sound waves.", "The dispersion's lines are in the reciprocal axes of the conventional cell, and run from Γ up to the wave that doubles the primitive cell. A point with * is interpolated, which is least sure for the lowest branches, and can make a real mode imaginary. On a superlattice under 10 Å across, a low mode with * can be off by half or more, as one was in our test of HfVGe. The moments make some equivalent directions unlike. Each line is only one of those, and its indices don't say which.", "The values leave out spin–orbit coupling.", "The remaining notes are on the crystal's structure and ground state.", "r²SCAN can give a metal moments that are too large, or that the real one lacks, and can choose the wrong order."], "caution": "The crystal's structure or ground state is in some doubt; see the notes after the results.", "values": {"has_imaginary_modes": false, "highest_frequency_cm-1": 249, "optical_frequencies_at_gamma_cm-1": [99, 108, 108, 154, 154, 168, 204, 209, 209], "frequencies_at_zone_boundary_cm-1": {"M": [61, 112, 112, 126, 133, 133, 149, 156, 191, 228, 232, 232], "X": [80, 91, 118, 118, 129, 143, 159, 163, 174, 210, 220, 249], "R": [85, 90, 93, 93, 96, 114, 127, 127, 211, 211, 219, 221]}, "dispersion_cm-1": {"(ζ, 0, 0)": {"ζ = 0": [0, 0, 0, 99, 108, 108, 154, 154, 168, 204, 209, 209], "ζ = 1/8*": [33, 35, 55, 101, 110, 112, 155, 157, 168, 205, 211, 215], "ζ = 1/4*": [60, 65, 101, 106, 113, 119, 157, 166, 168, 207, 214, 229], "ζ = 3/8*": [76, 84, 113, 117, 126, 132, 159, 165, 172, 209, 218, 243], "ζ = 1/2": [80, 91, 118, 118, 129, 143, 159, 163, 174, 210, 220, 249]}, "(ζ, ζ, 0)": {"ζ = 0": [0, 0, 0, 99, 108, 108, 154, 154, 168, 204, 209, 209], "ζ = 1/8*": [46, 52, 72, 102, 109, 116, 153, 163, 168, 206, 214, 217], "ζ = 1/4*": [82, 84, 107, 109, 119, 132, 149, 166, 178, 212, 224, 230], "ζ = 3/8*": [75, 104, 111, 120, 131, 139, 147, 159, 188, 223, 230, 233], "ζ = 1/2": [61, 112, 112, 126, 133, 133, 149, 156, 191, 228, 232, 232]}, "(ζ, ζ, ζ)": {"ζ = 0": [0, 0, 0, 99, 108, 108, 154, 154, 168, 204, 209, 209], "ζ = 1/8*": [58, 59, 84, 103, 111, 116, 153, 159, 174, 210, 216, 218], "ζ = 1/4*": [90, 91, 102, 121, 125, 133, 142, 147, 194, 219, 226, 228], "ζ = 3/8*": [93, 96, 96, 108, 115, 123, 129, 136, 213, 216, 220, 222], "ζ = 1/2": [85, 90, 93, 93, 96, 114, 127, 127, 211, 211, 219, 221]}}, "density_of_states": {"bin_width_cm-1": 20, "percent_of_modes": [0, 0, 1, 3, 12, 19, 17, 14, 3, 5, 8, 17, 1]}, "mean_frequency_cm-1": 151, "mean_frequency_by_element_cm-1": {"Mn": 218, "Ir": 129}, "debye_temperature_of_the_mean_frequency_K": 290, "widest_gap_cm-1": 0, "zero_point_energy_meV_per_atom": 28.1, "vibrational_free_energy_meV_per_atom": {"50 K": 28, "100 K": 24, "200 K": 4, "298 K": -27, "600 K": -166, "1000 K": -410}, "vibrational_entropy_J_per_K_mol_atoms": {"50 K": 3.1, "100 K": 11.7, "200 K": 25.7, "298 K": 34.9, "600 K": 51.9, "1000 K": 64.6}, "isochoric_heat_capacity_J_per_K_mol_atoms": {"50 K": 7.7, "100 K": 17.0, "200 K": 22.4, "298 K": 23.8, "600 K": 24.6, "1000 K": 24.8}, "isochoric_specific_heat_at_298_K_J_per_g_K": 0.15, "mean_on_site_force_constant_N_per_m": {"Mn": 156, "Ir": 202}, "rms_displacement_along_one_axis_at_298_K_Å": {"Mn": 0.059, "Ir": 0.054}, "rms_displacement_along_one_axis_at_0_K_Å": {"Mn": 0.038, "Ir": 0.027}}, "structure": {"cell": {"a": 3.819}, "sites": [["Mn", "1a", 0, 0, 0], ["Ir", "3c", 0, 0.5, 0.5]], "relaxed_in": "r²SCAN", "starting_structure": "a calculated one from the Open Quantum Materials Database"}, "ground_state": {"method": "r²SCAN", "program": "dft", "energy_above_hull_meV_per_atom": 29, "magnetic_order": "antiferromagnetic"}, "notes_on_the_results": {"notes": ["The zone's boundary is listed only where a wave doubles the cell. The softest mode there has 100% of its kinetic energy on Ir. Ir moves furthest.", "The spectrum has no gap wider than 6 cm⁻¹.", "The forces are those of its calculated antiferromagnetic order at 0 K.", "The remaining notes are on the crystal's structure and ground state.", "Another structure of this formula, one built by analogy with a form of FeIr₃, in space group I4/mmm, lies 13 meV per atom below the crystal.", "In its magnetic order, a distortion strains the crystal by up to 0.6%, which is averaged out in the structure that is given."]}, "run_times": {"this_property": ["r²SCAN single point, 17 runs (spin-polarised): from 15 s (8 atoms, 1,280 k-points) to 5.1 min (16 atoms, 640 k-points) on 16 vCPUs, summing to 41 min.", "phonopy, phonon spectrum and thermal properties from given force constants (4 atoms): 2 s on 4 vCPUs (AMD EPYC).", "phonopy, phonon density of states from given force constants (4 atoms): 1 s on 4 vCPUs (AMD EPYC).", "phonopy, phonon dispersion from given force constants (4 atoms): 2 s on 4 vCPUs (AMD EPYC).", "Together these used 11 vCPU-hours."]}}